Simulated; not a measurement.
{"formula": "Ba5Pd6", "space_group": "Cmmm", "property": "relaxed structure and formation energy", "method": {"name": "r²SCAN", "program": "dft", "known_error": "On alloys and other crystals with few anions or none in our tests, it missed measured formation enthalpies by 0.05 eV per atom and volumes by 1.5% on average. Its competing phases and elements may have used any of our builds. Put on one zero, their energies agreed within 0.13 meV per atom in nine of ten, but about one magnetic run in fifty ended in another state."}, "notes": ["A learned potential took the relaxation's first steps, and DFT finished it. No distortion of lower symmetry was looked for, except any that an order of spins or orbitals brings, so the crystal may be unstable against one.", "The hull is built from a list of measured and predicted phases of these elements, in the same method. Most of those were relaxed by a learned potential and then loosely by DFT, which in a few left the potential's cell as it was.", "In our tests the cohesive energies of 22 transition metals missed by 0.4 eV per atom on average, and a compound carries its elements' errors in proportion.", "The states at the Fermi level are averaged over about 0.1 eV.", "A label such as Ba1 counts that element's sites, in the structure's order.", "The formation energy is relative to bcc Ba and fcc Pd (ferromagnetic in r²SCAN, unlike the real metal; the moments lower that metal by about 10 meV per Pd atom).", "Our list of phases has no other structure of this formula, so none was compared."], "values": {"formation_energy_eV_per_atom": -0.568, "energy_above_hull_meV_per_atom": 38, "cohesive_energy_eV_per_atom": 3.73, "band_gap_eV": 0.0, "states_at_fermi_level_per_eV_per_atom": 0.17, "unenhanced_sommerfeld_coefficient_mJ_per_K2_per_mol_of_atoms": 0.4, "density_g_per_cm3": 6.83, "volume_Å3_per_atom": 29.29, "magnetic_order": "none", "dimensions_of_bonding": 3, "is_polar": false, "nearest_neighbours_Å": {"Pd–Pd": 2.61, "Ba–Pd": 3.14}, "neighbours": {"Ba1": "12 Pd (8 at 3.48 and 4 at 3.51 Å)", "Ba2": "7 Pd (2 at 3.14, 4 at 3.32 and 1 at 3.45 Å) and 6 Ba (4 at 4.15 and 2 at 4.20 Å)", "Ba3": "7 Pd (2 at 3.31, 4 at 3.33 and 1 at 3.42 Å) and 6 Ba (2 at 4.01 and 4 at 4.15 Å)", "Pd1": "2 Pd at 2.82 Å (111° apart) and 7 Ba (2 at 3.31, 4 at 3.33 and 1 at 3.45 Å)", "Pd2": "2 Pd at 2.70 Å (118° apart) and 7 Ba (4 at 3.32, 1 at 3.42 and 2 at 3.51 Å)", "Pd3": "3 Pd (1 at 2.61 and 2 at 2.70 Å) and 6 Ba (2 at 3.14 and 4 at 3.48 Å)"}, "lowest_mixture_of_other_formulas": [{"formula": "BaPd", "space_group": "P6_3/mmc", "share_of_atoms": 0.545, "formation_energy_eV_per_atom": -0.589, "structure_is_from": "the Materials Project"}, {"formula": "Ba2Pd3", "space_group": "Cmce", "share_of_atoms": 0.455, "formation_energy_eV_per_atom": -0.626, "structure_is_from": "OQMD"}], "energy_above_that_mixture_meV_per_atom": 38}, "structure": {"cell": {"a": 4.632, "b": 31.028, "c": 4.483}, "sites": [["Ba", "2a", 0, 0, 0], ["Ba", "4i", 0, 0.3871, 0], ["Ba", "4j", 0, 0.1971, 0.5], ["Pd", "4i", 0, 0.2758, 0], ["Pd", "4j", 0, 0.087, 0.5], ["Pd", "4j", 0, 0.4579, 0.5]], "relaxed_in": "r²SCAN", "before_relaxation": {"source": "a calculated one from the Alexandria database", "space_group": "Cmmm", "cell": {"a": 4.657, "b": 31.507, "c": 4.541}, "sites": [["Ba", "2a", 0, 0, 0], ["Ba", "4i", 0, 0.3868, 0], ["Ba", "4j", 0, 0.1972, 0.5], ["Pd", "4i", 0, 0.2758, 0], ["Pd", "4j", 0, 0.0871, 0.5], ["Pd", "4j", 0, 0.4579, 0.5]]}}, "notes_on_the_results": {"notes": ["The relaxed crystal is itself among the listed phases, one from Alexandria.", "No lower state came from starting with parallel spins.", "It has no gap, as the valence and conduction bands overlap, by at least 0.38 eV."]}, "run_times": {"relaxation_and_ground_state": ["The learned potential PET-MAD, first guess at the structure, which DFT may not use (11 atoms): 13 s on 4 vCPUs (AMD EPYC).", "r²SCAN single point, 5 runs (11 atoms): from 15 s (30 k-points, spin-polarised) to 31 s (288 k-points) on 4 vCPUs (AMD EPYC), summing to 1.8 min.", "r²SCAN relaxation (11 atoms, 56 k-points, 5 steps): 27 s on 4 vCPUs (AMD EPYC).", "r²SCAN relaxation (11 atoms, 112 k-points, 5 steps): 15 s on 16 vCPUs (AMD EPYC).", "r²SCAN single point with band energies, 3 runs (11 atoms, 140 k-points): from 10 s (bands at 40 k-points) to 35 s (bands at 465 k-points) on 16 vCPUs (AMD EPYC), summing to 65 s.", "r²SCAN single point with band energies (11 atoms, 140 k-points, bands at 10 k-points): 19 s on 4 vCPUs (AMD EPYC).", "Together these used 32 vCPU-minutes."]}}